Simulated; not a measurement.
{"formula": "BaY2Te4", "space_group": "Pnma", "property": "point defect", "of": {"defect": "Zr on Y's site", "site": ["Y", "4c", 0.0815, 0.25, 0.9036]}, "method": {"name": "HSE06 supercell at one k-point, with the atoms held where r²SCAN+rVV10 left them after a search in PBEsol, and corrected for its size", "program": "VASP 6.6.1, with our DFT code for the band gap and the permittivities, and pydefect 0.10.1 for the correction"}, "notes": ["Charges from +1 to −1 were calculated, in a supercell of 84 atoms whose images lie 13.4 Å apart. There, at one mean-value k-point, away from Γ, VASP relaxed twelve defect structures with PBEsol, and then, with r²SCAN+rVV10, the best at each charge that the defect held. A relaxation stops, often at its first step in the second functional, once it is predicted to gain under 4 meV more in the first or 8 meV in the second, and that gain is counted. One that runs out of steps may have up to 50 meV left. The size correction (after Kumagai and Oba) uses a static permittivity of 14.2 to 15.8 by axis. Of two sites it is on the one that is lowest at a charge of +1, by 0.11 eV in PBEsol. Its other charges were started only there, and on another site its levels may differ.", "Where Zr has a partly filled d or f shell, its levels are less sure, since its structures and spins come from semilocal functionals, and a hybrid too can misplace such a shell.", "Only the nearest neighbours are listed, so longer bonds may be left out.", "The remaining notes are on the crystal's structure and ground state.", "Without spin–orbit coupling, a narrow gap in r²SCAN+rVV10 of a compound of Sb, Te, Hg or Tl can be too wide as well as too narrow.", "With spin–orbit coupling a gap in r²SCAN+rVV10 is usually too narrow, so it needn't be nearer the real one than the gap without."], "caution": "Some of these results are doubtful; see the notes after them.", "values": {"host_band_gap_eV": 1.41, "stable_charges": [1, 0], "further_charges_may_be_stable": true, "transition_levels": [{"charges": "+1/0", "above_valence_band_eV": null, "below_conduction_band_eV": null}]}, "structure": {"cell": {"a": 13.708, "b": 4.458, "c": 16.193}, "sites": [["Ba", "4c", 0.2385, 0.25, 0.1695], ["Y", "4c", 0.059, 0.25, 0.3906], ["Y", "4c", 0.0815, 0.25, 0.9036], ["Te", "4c", 0.0914, 0.25, 0.5765], ["Te", "4c", 0.2956, 0.25, 0.8387], ["Te", "4c", 0.3723, 0.25, 0.5292], ["Te", "4c", 0.4726, 0.25, 0.284]], "relaxed_in": "r²SCAN+rVV10", "starting_structure": "a measured one from the Crystallography Open Database"}, "ground_state": {"method": "r²SCAN+rVV10", "program": "our DFT code", "energy_above_hull_meV_per_atom": 0, "magnetic_order": "none"}, "notes_on_the_results": {"notes": ["VASP then ran HSE06 on four of the defect's structures and on the perfect cell, with the atoms held. Those are the states that were stable in r²SCAN or might become so, with any other spin that lay lowest in PBEsol but that neither of the two could hold, and the hybrid hasn't tested any other charge. The valence-band top is the perfect cell's highest level, moved by r²SCAN's step from its k-point to the true top, and the gap of 1.4 eV is HSE06's by our DFT code. These values leave out spin–orbit coupling, which narrows the ground state's gap by 0.20 eV.", "As the Fermi level rises through the gap, the defect's charge goes from +1 to 0. (+1/0) isn't settled: at a charge of 0, the study in r²SCAN, with self-interaction taken out, traps its electron, and the hybrid binds it less than that study does, and by under 0.6 eV if at all, on a structure from that study. It isn't known whether the defect can turn negative.", "Counting from the valence-band top, the study from r²SCAN+rVV10's energies, in the same gap, has (+1/0) at 1.10 eV. That study's energy at a charge of 0 isn't plain r²SCAN's, whose self-interaction tends to spread a carrier. The trapped electron's energy is taken from its orbital, as calculated in the same structure without that carrier.", "At a charge of +1, it has 6 Te at 2.89 to 3.01 Å, where Y had 6 Te at 3.04 to 3.12 Å.", "With self-interaction taken out, the study in r²SCAN traps an electron 0.31 eV from the conduction-band bottom, at a charge of 0. Methods can differ by half an eV or more on such a carrier, even on one structure.", "These further numbers aren't settled. A state at a charge of 0 isn't counted, since a carrier is bound less than in r²SCAN with its self-interaction taken out. If it is counted, then by HSE06's own states, at +1, 0 and −1, (+1/0) lies 0.27 eV below the conduction-band bottom.", "No starting structure put a second electron into the first one's distortion, so a state with two may lie lower than any here, which would deepen its level or add one.", "The remaining notes are on the crystal's structure and ground state.", "The ground state's band edges weren't searched for again with spin–orbit coupling, so its gap with that may be too wide."], "on_the_method": {"known_error": "Twenty donors' levels were 0.13 eV from measured ones on average, but the eight deeper than 0.1 eV were 0.3 off and the worst 1.2."}}, "run_times": {"this_property": ["Our DFT code, r²SCAN single point (28 atoms, 12 k-points): 37 s on 4 vCPUs (AMD EPYC).", "Our DFT code, r²SCAN single point (28 atoms, 60 k-points): 29 s on 16 vCPUs (AMD EPYC).", "Our DFT code, r²SCAN single point with band energies, 2 runs (28 atoms, 12 k-points): 16 s (bands at 7 k-points) and 62 s (bands at 76 k-points) on 16 vCPUs (AMD EPYC).", "Our DFT code, HSE06 single point with band energies (28 atoms, 6 k-points, bands at 2 k-points): 6.2 min on 32 vCPUs (Intel Xeon).", "Our DFT code, r²SCAN single point with band energies (28 atoms, 24 k-points, bands at 4 k-points): 62 s on 4 vCPUs (Intel Xeon Platinum 8259CL).", "Our DFT code, r²SCAN DFPT Γ-point phonons, permittivity and Born charges with their ground state (28 atoms, 24 k-points, further k-points of its own for the field's response): 13 s on one H100 GPU.", "pydefect, finite-size charge corrections, 21 runs: 2 to 6 s each on 4 vCPUs (AMD EPYC), summing to 71 s.", "Its runs, timed or not, include those on the perfect crystal, and the semilocal search for the defect's structures."]}}